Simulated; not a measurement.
{"defect": "a vacancy of O", "place": "6.7 Å into the amorphous Al₂O₃ from interface 2, the lower (001) face of Si under Al₂O₃", "stack": "Al₂O₃ on Si(001)", "series": ["the O vacancy in a stack of Al₂O₃ on Si(001), by its depth at interface 2, the lower (001) face of Si under Al₂O₃"], "model": "The clean cell has 255 atoms and is 10.9 × 10.9 Å in the plane. It repeats 17 Å of Si and 15 Å of amorphous Al₂O₃, with no vacuum. The cell is a periodic stack of 17 Å of Si(001), at its own r²SCAN lattice in the plane, and 15 Å of amorphous Al₂O₃, of about 3.2 g/cm³. The channel's two faces have 24 Si–O and 4 Si–H bonds, and 2 Si–Si between their own atoms. The film has just enough oxygen to close every shell. The learned potentials NEP89 and PET-MAD melted the film and cooled it over about 110 ps, with restraints that kept the faces' chosen bonds, the layers and a small dipole, and kept it from crystallising. It was chosen from several such quenches for a clean gap and a weak field in the channel, in r²SCAN. r²SCAN made and undid 12 defects in it, to let it settle, and relaxed its atoms and its period. A real interface has many local structures, and this is only one model. The disorder of so small a cell leaves a built-in field of about 0.7 V/nm in the film, in HSE06, which shifts its levels with depth.", "method": "Plane-wave PAW DFT in our DFT code, with waves that fade out about a cutoff of 510 eV and end at 561, the one k-point (¼, ¼, ¼) and 0.01 eV of Gaussian smearing. The meta-GGA r²SCAN and the screened hybrid HSE06 each relaxed all the atoms, at a fixed lattice. The learned potential PET-MAD, which knows no charge, relaxed 38 starts near this site and proposed 10 forms. Rough neutral single points, and then the relaxed states' orbitals, suggested which charges could be stable with the Fermi level between about -1.6 and 2.6 eV on HSE06's scale below. No charge past ±4 was tried, nor past ±2 in a cell that differs from the clean one only by an O atom or an added H. r²SCAN relaxed the likeliest forms, and some that were built by rule, with the charge +2, +1 or 0. In each charge that it held, it also relaxed any new form among the lowest two that another learned potential found from those forms and 32 or more distortions. That search had two rounds, whose starts and forms are counted together, repeats included. The second had more and other distortions, and handed up to twice as many forms to r²SCAN. HSE06 relaxed the lowest of them and further starts, with the charge +2, +1 or 0. Each charge's lowest state was then solved again, in every functional, with a free spin and a search for lower electronic states. A charge counts only if it stays at the defect. Its periodic images are removed by this study's own solution of Komsa and Pasquarello's model, with a Gaussian charge and a fitted dipole between layers of calculated permittivity, lined up at the far atoms. As a check, HSE06 relaxed each state again in a cell of twice the area, without that search. A layer's band edges are calculated apart, in the same functional on a k-mesh, and lined up by the potential at its inner atoms. They are the bulk material's, and lack a thin layer's confinement, though a monolayer's are those of the lone sheet. A crystal's have r²SCAN's shift from spin–orbit coupling, which nothing else has, and a glass's lie in the tails of its bands. No energy has vibrations or temperature.", "known_errors": "Against 10 measured levels of dangling bonds at Si and SiC under SiO₂, HSE06 was 0.58 eV off on average (28% of the gap). That failed our check, as it did no better between like cases than predicting no change. On Si its +1/0 levels were on average 0.31 eV too low (28%), and its 0/−1 levels 0.13 eV too high (12%). On SiC those of a C adatom over a second-layer C, which may not be the measured centre, were 2.01 eV too high (62%). Against 46 measured levels of main-group defects in bulk crystals, placed in the middle of such stacks' channels, HSE06 gave a value for 43, and was 0.13 eV off on average (7% of the gap). That missed our marks, but beat predicting no change between like cases. Against 24 measured levels of transition metals placed likewise, HSE06 was 0.18 eV off on average (13% of the gap). That passed our check. Against 9 measured levels in insulators, which are less surely assigned, HSE06 gave a value for 7, and was 0.54 eV off on average (8% of the insulator's calculated gap), mostly too low. That missed our marks, but beat predicting no change between like cases. Against 36 measured valence offsets at insulators, HSE06 was 0.73 eV off on average (36% of their size), mostly too low. That missed our marks, but beat predicting no change between like cases. HSE06's isotropic hyperfine couplings were a median of 22% from 9 measured ones. That missed our marks, but beat predicting no change between like cases. This stack's HSE06 barrier for holes from Si into amorphous Al₂O₃, as a mean over its interfaces, is 0.44 eV (14%) under the median of 4 laboratories' measurements, which span 0.8 eV. This stack's HSE06 barrier for electrons from the valence edge of Si into amorphous Al₂O₃, as a mean over its interfaces, is 0.74 eV (22%) under the median of 2 laboratories' measurements. A 4×4 k-mesh moved r²SCAN's formation energies of seven defects by up to 0.03 eV (about 1%) in a stack on Si that is 12 Å wide, and a Si vacancy's by 0.18 eV (about 5%) in one of 11 Å. The search for forms had one round unless the method says two, and it can miss a lower one, above all in a glass. After one round, a harder search put some charge over 0.1 eV lower in r²SCAN in 18 of 70 random defects, by 0.55 eV on average (19% of those formation energies) and up to 1.3. After two, a third round did so in 8 of 50 others, by 0.47 eV on average (23% of those formation energies) and up to 1.0. A state with fewer than two unpaired electrons had our DFT code's light search for lower electronic states, and its standard one lowered none of 180 such states. In 139 defects, VASP's r²SCAN levels on the same structures differed by 0.02 eV on average (0.8% of the first layer's HSE06 gap).", "notes": ["No vacancy was annealed. An ionic glass can close up around an ionised one, so charge +2 may reach lower forms, which would raise its levels. In two bulk cells of amorphous IGZO, anneals gained 0.5 to 0.9 eV, though much of that may have been the glass's own ageing.", "The defect may have further levels in its own layer's wider gap, since a charge whose orbital lies in the bands of Si can't be kept on it here."], "conventions": "Edges, levels and orbitals count from each functional's own valence edge of Si, where that layer comes nearest to the defect. A formation energy has the Fermi level there, and exchanges atoms with O₂ molecules. Atoms keep their numbers in the clean stack. The near atoms' places count from the defect's centre, with z across the layers. Each is at its periodic image nearest that, so a bond may cross the cell's edge. An IAO charge is an atom's charge in our DFT code's intrinsic atomic orbitals. A distortion includes any shift of whole layers against each other, which so small a cell can exaggerate.", "the_site_in_the_clean_stack_in_HSE06": {"atoms": [{"atom": "O198", "bonds_angstrom": ["Al 1.774", "Al 1.904", "Al 1.962"], "bond_angles_degrees": [88.6, 97.6, 127.8], "iao_charge": -0.9}], "distances_between_its_neighbours_angstrom": [2.7, 2.81, 3.3]}, "band_edges_eV": {"HSE06": {"Si": {"valence": 0.0, "conduction": 1.13}, "amorphous Al₂O₃": {"valence": -2.89, "conduction": 2.55}}, "HISS": {"Si": {"valence": 0.0, "conduction": 1.41}, "amorphous Al₂O₃": {"valence": -3.33, "conduction": 3.17}}, "TASK": {"Si": {"valence": 0.0, "conduction": 1.0}, "amorphous Al₂O₃": {"valence": -2.56, "conduction": 3.55}}, "r²SCAN": {"Si": {"valence": 0.0, "conduction": 0.76}, "amorphous Al₂O₃": {"valence": -2.28, "conduction": 2.1}}, "G₀W₀ from HSE06, in the bulk crystal, on HSE06's scale, with no like correction to the defect's levels": {"known_error": "G₀W₀'s edges aren't shown to be better than the hybrids'. It has no vertex terms or vibrations, its gap of Si is 1.41 eV, or 26% over the 1.12 measured at room temperature, and a start from r²SCAN made seven crystals' gaps 6 to 15% narrower.", "Si": {"valence": -0.55, "conduction": 0.86}}}, "lowest held charges as the Fermi level rises through the gap of Si": {"HSE06": ["+2", "+1", "0"], "HISS": ["+2", "+1", "0"], "TASK": ["+2", "+1", "0"], "r²SCAN": ["+2", "+1"]}, "charge_transition_levels": [{"charges": "+2/+1", "eV": {"HSE06": 0.78, "HISS": 1.0, "TASK": 0.69, "r²SCAN": 0.46}, "against Si": {"in the gap": ["HSE06", "HISS", "TASK", "r²SCAN"]}, "in_HSE06": {"both_charges_can_be_the_lowest": true, "mass_weighted_distortion_angstrom_root_u": 6.2, "note": "The two charges differ in their bonds, so the distortion and any relaxation energy include that rebonding, which may have a barrier.", "from the edges of Si, eV": {"over_valence": 0.78, "under_conduction": 0.34}, "from the edges of amorphous Al₂O₃, eV": {"over_valence": 3.67, "under_conduction": 1.77}, "eV in a cell of twice the area": 0.93}}, {"charges": "+1/0", "eV": {"HSE06": 0.89, "HISS": 1.19, "TASK": 0.99, "r²SCAN": 0.77}, "against Si": {"in the gap": ["HSE06", "HISS", "TASK"], "over the conduction edge": ["r²SCAN"]}, "in_HSE06": {"both_charges_can_be_the_lowest": true, "mass_weighted_distortion_angstrom_root_u": 7.2, "note": "The two charges differ in their bonds, so the distortion and any relaxation energy include that rebonding, which may have a barrier.", "from the edges of Si, eV": {"over_valence": 0.89, "under_conduction": 0.23}, "from the edges of amorphous Al₂O₃, eV": {"over_valence": 3.78, "under_conduction": 1.66}, "eV in a cell of twice the area": 0.81}}], "U = E(q+1) + E(q−1) − 2E(q), in eV, by q": {"+1": {"HSE06": 0.11, "HISS": 0.19, "TASK": 0.31, "r²SCAN": 0.3}}, "charge_states": [{"charge": "+2", "formation_energy_eV": {"HSE06": 4.63, "HISS": 4.55, "r²SCAN": 5.35}, "in_HSE06": {"net_spin_moment_mu_B": 0, "atoms": [{"atom": "Al162", "bonds_angstrom": {"O152": 1.797, "O227": 1.812, "O228": 1.84, "O134": 1.9, "O128": 1.956}, "iao_charge": 1.34, "iao_charge_in_the_clean_stack": 1.32}, {"atom": "Al132", "bonds_angstrom": {"O164": 1.733, "O236": 1.788, "O178": 1.835, "O186": 1.919, "O201": 2.141}, "iao_charge": 1.32, "iao_charge_in_the_clean_stack": 1.29}, {"atom": "Al250", "bonds_angstrom": {"O138": 1.8, "O178": 1.81, "O128": 1.854, "O190": 1.886, "O201": 2.132}, "iao_charge": 1.31, "iao_charge_in_the_clean_stack": 1.29}, {"atom": "Al136", "bonds_angstrom": {"O222": 1.753, "O246": 1.76, "O209": 1.764, "O184": 1.779}, "bond_angles_degrees": [83.5, 92.0, 101.1, 107.8, 115.0, 150.1], "iao_charge": 1.38, "iao_charge_in_the_clean_stack": 1.35}, {"atom": "O195", "bonds_angstrom": {"Al229": 1.775, "Al140": 1.841, "Al226": 1.967}, "bond_angles_degrees": [90.1, 94.5, 145.1], "iao_charge": -0.91, "iao_charge_in_the_clean_stack": -0.91}, {"atom": "O152", "bonds_angstrom": {"Al145": 1.749, "Al162": 1.797, "Al172": 1.835}, "bond_angles_degrees": [94.2, 98.6, 156.7], "iao_charge": -0.91, "iao_charge_in_the_clean_stack": -0.87}, {"atom": "Al253", "bonds_angstrom": {"O247": 1.752, "O165": 1.772, "O147": 1.826, "O116": 1.906}, "bond_angles_degrees": [89.6, 102.2, 112.1, 116.1, 116.2, 121.2], "iao_charge": 1.39, "iao_charge_in_the_clean_stack": 1.37}, {"atom": "O188", "bonds_angstrom": {"Al210": 1.722, "Al254": 1.745}, "bond_angles_degrees": [142.6], "iao_charge": -0.93, "iao_charge_in_the_clean_stack": -0.91}], "distances_across_the_defect_angstrom": {"Al132–Al250": 2.9, "Al162–Al250": 3.52, "Al162–Al132": 4.13}, "new_bonds_angstrom": {"O116–Al253": 1.91, "O134–Al162": 1.9, "O195–Al226": 1.97, "O201–Al250": 2.13}, "broken_bonds_angstrom": {"Al136–O195": 2.55, "O152–Al253": 2.89, "O188–Al218": 2.74, "O227–Al253": 3.19}, "largest_move_of_a_host_atom_angstrom": {"within 5 Å": 0.53, "beyond": 1.04}, "included_correction_for_periodic_images_eV": 0.16, "near_atoms_angstrom": {"O128": [1.99, -0.46, 0.23], "Al250": [0.93, -1.85, -0.38], "Al162": [1.66, 1.38, 0.79], "Al132": [-0.64, -0.25, -2.22], "O201": [-1.11, -1.94, -0.99], "O178": [0.98, -1.07, -2.02], "O236": [-1.8, 1.08, -1.92], "O228": [1.92, 2.1, -0.88], "O190": [0.29, -2.8, 1.12], "O152": [1.82, 0.68, 2.44], "O186": [0.52, 1.05, -3.03], "O208": [-2.03, 2.12, 1.54], "O227": [0.9, 2.94, 1.33], "O207": [-1.37, -0.61, 3.01], "Al151": [-0.66, -2.18, 2.51], "O188": [-3.36, -1.13, 0.73], "Al252": [-2.34, 0.83, 2.66], "Al212": [1.12, 2.58, -2.36], "Al254": [-2.81, -2.35, -0.4], "O138": [2.09, -3.18, -0.74], "O164": [-1.48, -1.21, -3.4], "Al145": [1.61, -0.5, 3.71], "O134": [3.34, 2.17, 1.18], "Al172": [3.65, 0.69, 2.56], "O147": [0.51, 0.6, 4.64], "O247": [-0.56, 3.21, 3.51], "Al226": [2.42, 3.72, 2.05], "Al210": [-4.66, -0.73, 1.78], "Al253": [0.68, 2.41, 4.46], "O165": [2.17, 3.13, 3.83], "O209": [-4.18, 4.05, 1.13], "O184": [-2.54, 4.83, 3.33], "O222": [-4.03, 3.12, 3.94], "O195": [4.14, 4.33, 2.78], "Al229": [3.9, 3.3, 4.21], "Al140": [3.99, -4.85, 2.1], "Al136": [-4.21, 4.47, 2.84], "O116": [0.54, 2.6, 6.35], "O246": [-4.81, -4.8, 2.49]}}, "change of HSE06's formation energy in a cell of twice the area, eV": -0.07, "higher_forms_without_the_electronic_search": {"r²SCAN": [{"eV_higher": 0.1, "net_spin_moment_mu_B": 0, "new_bonds_angstrom": {"O116–Al253": 1.87, "O134–Al162": 1.83, "O195–Al226": 1.86}, "broken_bonds_angstrom": {"O128–Al162": 2.74, "O134–Al226": 2.58, "Al136–O195": 2.79, "O152–Al172": 3.3, "O152–Al253": 3.36, "O188–Al218": 2.54}}]}}, {"charge": "+1", "formation_energy_eV": {"HSE06": 5.41, "HISS": 5.55, "r²SCAN": 5.81}, "in_HSE06": {"net_spin_moment_mu_B": 1, "atoms": [{"atom": "Al162", "bonds_angstrom": {"O152": 1.82, "O228": 1.855, "O227": 1.887, "O128": 2.004}, "bond_angles_degrees": [81.5, 85.7, 90.6, 94.5, 142.9, 167.4], "iao_charge": 1.04, "iao_charge_in_the_clean_stack": 1.32}, {"atom": "Al132", "bonds_angstrom": {"O164": 1.761, "O236": 1.799, "O178": 1.86, "O201": 1.979, "O186": 2.022}, "iao_charge": 1.26, "iao_charge_in_the_clean_stack": 1.29}, {"atom": "Al250", "bonds_angstrom": {"O128": 1.769, "O138": 1.787, "O178": 1.795, "O190": 1.858}, "bond_angles_degrees": [90.4, 94.2, 98.1, 107.0, 114.2, 146.5], "iao_charge": 1.28, "iao_charge_in_the_clean_stack": 1.29}, {"atom": "O152", "bonds_angstrom": {"Al145": 1.748, "Al162": 1.82, "Al172": 1.841}, "bond_angles_degrees": [94.7, 107.4, 143.9], "iao_charge": -0.91, "iao_charge_in_the_clean_stack": -0.87}, {"atom": "Al253", "bonds_angstrom": {"O247": 1.749, "O165": 1.807, "O147": 1.83, "O116": 1.932}, "bond_angles_degrees": [88.2, 102.1, 113.4, 114.7, 118.1, 120.8], "iao_charge": 1.39, "iao_charge_in_the_clean_stack": 1.37}, {"atom": "O227", "bonds_angstrom": {"Al181": 1.769, "Al226": 1.771, "Al162": 1.887}, "bond_angles_degrees": [103.5, 118.0, 135.1], "iao_charge": -0.9, "iao_charge_in_the_clean_stack": -0.88}], "distances_across_the_defect_angstrom": {"Al132–Al250": 2.97, "Al162–Al250": 3.13, "Al162–Al132": 3.71}, "new_bonds_angstrom": {"O116–Al253": 1.93}, "broken_bonds_angstrom": {"O152–Al253": 2.88, "O227–Al253": 3.2}, "largest_move_of_a_host_atom_angstrom": {"within 5 Å": 0.25, "beyond": 1.0}, "hirshfeld_spins": {"Al162": 0.39, "Al250": 0.1, "Al132": 0.09}, "hyperfine_couplings_MHz": [{"atom": "Al162", "isotope": "Al-27", "isotropic": 526.4, "principal_values": [499.7, 500.1, 579.4]}, {"atom": "O128", "isotope": "O-17", "isotropic": -72.6, "principal_values": [-86.7, -65.7, -65.4]}, {"atom": "O178", "isotope": "O-17", "isotropic": -20.9, "principal_values": [-28.9, -17.0, -16.9]}, {"atom": "Al132", "isotope": "Al-27", "isotropic": 18.6, "principal_values": [15.6, 15.8, 24.4]}], "localised_orbitals": [{"eV": -0.3, "spin": "up", "filling": 1.0, "share_on_the_near_atoms": 0.93, "largest_shares": {"Al162": 0.41, "Al132": 0.07, "Al250": 0.07, "O128": 0.07}}], "included_correction_for_periodic_images_eV": 0.0, "near_atoms_angstrom": {"Al162": [1.33, 1.18, 0.68], "Al250": [1.18, -1.8, -0.27], "Al132": [-0.7, -0.33, -2.04], "O128": [2.29, -0.54, 0.29], "O178": [0.99, -1.08, -1.91], "O201": [-1.26, -1.96, -1.08], "O236": [-1.85, 1.05, -1.89], "O228": [1.93, 2.02, -0.86], "O190": [0.39, -2.79, 1.09], "O152": [1.82, 0.75, 2.38], "O186": [0.46, 1.04, -2.98], "O227": [0.79, 2.89, 1.24], "Al151": [-0.63, -2.1, 2.43], "O207": [-1.35, -0.55, 3.04], "O208": [-2.07, 2.2, 1.58], "Al212": [1.11, 2.55, -2.31], "Al252": [-2.27, 0.93, 2.72], "O164": [-1.37, -1.21, -3.41], "O138": [2.18, -3.21, -0.73], "Al145": [1.65, -0.45, 3.64], "Al181": [-0.76, 3.63, 1.67], "Al172": [3.66, 0.8, 2.46], "Al226": [2.26, 3.6, 1.92], "O147": [0.58, 0.65, 4.62], "O247": [-0.54, 3.28, 3.51], "Al253": [0.72, 2.47, 4.41], "O165": [2.22, 3.21, 3.74], "O116": [0.57, 2.64, 6.33]}}, "change of HSE06's formation energy in a cell of twice the area, eV": 0.08, "higher_forms_without_the_electronic_search": {"r²SCAN": [{"eV_higher": 0.28, "net_spin_moment_mu_B": 1}]}}, {"charge": "0", "formation_energy_eV": {"HSE06": 6.3, "HISS": 6.75, "r²SCAN": 6.58}, "in_HSE06": {"net_spin_moment_mu_B": 0, "atoms": [{"atom": "Al162", "bonds_angstrom": {"O228": 1.903, "O128": 1.979, "O152": 1.99, "O227": 2.084}, "bond_angles_degrees": [74.2, 79.5, 80.4, 96.9, 123.6, 145.8], "iao_charge": 0.77, "iao_charge_in_the_clean_stack": 1.32}, {"atom": "Al132", "bonds_angstrom": {"O164": 1.812, "O236": 1.824, "O178": 1.903, "O201": 2.021, "O186": 2.041}, "iao_charge": 1.17, "iao_charge_in_the_clean_stack": 1.29}, {"atom": "Al250", "bonds_angstrom": {"O128": 1.786, "O178": 1.807, "O138": 1.834, "O190": 1.862}, "bond_angles_degrees": [87.4, 94.3, 96.6, 103.3, 113.5, 148.6], "iao_charge": 1.2, "iao_charge_in_the_clean_stack": 1.29}], "distances_across_the_defect_angstrom": {"Al162–Al250": 2.82, "Al132–Al250": 2.84, "Al162–Al132": 3.24}, "largest_move_of_a_host_atom_angstrom": {"within 5 Å": 0.19, "beyond": 0.06}, "localised_orbitals": [{"eV": -0.27, "spin": "both", "filling": 1.0, "share_on_the_near_atoms": 0.61, "largest_shares": {"Al162": 0.26, "Al132": 0.07, "Al250": 0.05}}], "included_correction_for_periodic_images_eV": -0.01, "near_atoms_angstrom": {"Al162": [1.12, 0.97, 0.52], "Al132": [-0.64, -0.28, -1.9], "Al250": [1.16, -1.74, -0.25], "O128": [2.36, -0.56, 0.34], "O178": [1.07, -1.12, -1.94], "O201": [-1.21, -2.03, -1.06], "O236": [-1.85, 1.08, -1.88], "O228": [1.92, 2.07, -0.81], "O190": [0.42, -2.79, 1.1], "O152": [1.8, 0.83, 2.39], "O186": [0.49, 1.06, -2.95], "Al151": [-0.61, -2.06, 2.41], "O227": [0.81, 2.84, 1.38], "O207": [-1.35, -0.54, 3.04], "O208": [-2.08, 2.18, 1.52], "Al212": [1.12, 2.56, -2.28], "Al252": [-2.27, 0.93, 2.7], "O164": [-1.32, -1.16, -3.33], "O138": [2.19, -3.2, -0.69]}}, "change of HSE06's formation energy in a cell of twice the area, eV": -0.01}], "to_add_to_HSE06's_formation_energies_eV": {"with O from amorphous Al₂O₃ that is in equilibrium with the element Al": -5.0}, "agreement_of_the_functionals": {"formation_energies_of_one_sign": "3 of 3"}, "run_times": ["r²SCAN relaxation in our DFT code, 15 runs (254 to 255 atoms): 63 to 794 s each on 16 vCPUs (AMD EPYC, Intel Xeon, Intel Xeon 6975P-C).", "search of the defect's forms with the learned potential PET-MAD, 2 runs (254 atoms): 351 to 459 s each on 16 vCPUs (AMD EPYC).", "r²SCAN single point with a search for lower states in our DFT code, 4 runs (254 to 255 atoms): 123 to 403 s each on 16 vCPUs (AMD EPYC, Intel Xeon).", "r²SCAN rough single points on the proposed forms in our DFT code, 3 runs (254 atoms): 19 to 278 s each on 16 vCPUs (AMD EPYC, Intel Xeon Platinum 8259CL).", "relaxations with a learned potential, and not DFT, 6 runs (254 atoms): 4 to 24 s each on one shared H100.", "HSE06 relaxation in our DFT code, 5 runs (254 to 255 atoms): 289 to 1,293 s each on 16 vCPUs (AMD EPYC, AMD EPYC 9755, Intel Xeon).", "HSE06 single point with a search for lower states in our DFT code, 4 runs (254 to 255 atoms): 433 to 1,143 s each on 32 vCPUs (AMD EPYC, Intel Xeon).", "HISS single point with a search for lower states in our DFT code, 4 runs (254 to 255 atoms): 512 to 3,086 s each on 32 vCPUs (AMD EPYC, Intel Xeon).", "TASK single point with a search for lower states in our DFT code, 4 runs (254 to 255 atoms): 87 to 619 s each on 16 vCPUs (AMD EPYC, Intel Xeon).", "HSE06 relaxation in our DFT code (510 atoms): 31 s on one H200.", "HSE06 relaxation in our DFT code, 3 runs (509 atoms): 37 to 64 s each on one H100."]}